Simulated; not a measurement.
{"material": "amorphous B₀.₆Y₀.₄O₁.₂₉N₀.₁₄ on Si₃Ge", "family": "amorphous insulators on silicon, germanium and other cubic channels", "design": {"channel": "Si3Ge", "host": "B", "guest": "Y", "share": 0.4, "nitrogen": 0.1}, "what": "one periodic stack of amorphous B₀.₆Y₀.₄O₁.₂₉N₀.₁₄ and Si₃Ge(001), with two interfaces", "formula": "Y22B33Ge24N9O85Si64", "method": "A stack is periodic, with two abrupt interfaces on Si₃Ge(001), and has no native oxide, interlayer, hydrogen or fixed charge. The insulator has just enough extra anions to take the electrons of the faces' cut bonds. The channel is an unstrained, ordered cell of eight atoms, and not a random alloy. The insulator was melted and quenched between the faces by the learned potential PET-MAD, with every mass set to 25 u, under restraints that keep the channel whole, its back bonds free of anions, the anions apart and the film unpolarised. Then r²SCAN relaxed it for up to about eight steps at one k-point, with the channel's inner planes held, and lined up the two sides by the potentials at their atoms. The insulator's edges are medians over 6 cells of the glass alone, which PET-MAD quenched and r²SCAN relaxed. They are from PBE0 with 1/ε∞ of exact exchange, in one snapshot of PET-MAD's zero-point and 300 K vibrations. The channel's edges are HSE06's at r²SCAN's lattice, with the valence edge raised as spin–orbit coupling raises r²SCAN's. The code is our DFT code, but for the channel's lattice and spin–orbit shift and the glass's ε∞, which are VASP's.", "check_against_measurements": {"summary": "This method failed its check, against internal photoemission from one group on 12 channels and photoemission from seven groups on silicon. Between channels, a change in the insulator's conduction edge over the channel's valence edge was 0.68 eV off (root mean square), where 0.5 was allowed and predicting no change gives 0.70. A change of insulator was 0.69 eV off for electrons, against 0.64, and 0.87 for holes, against 0.92. Without silica, both were about twice as far off as predicting no change. Against internal photoemission, the conduction edges of insulators other than silica lay 0.5 eV too low on silicon, on average, and 0.5 eV too high on germanium. Barriers for holes were 0.7 eV too high on average, and Al₂O₃'s and HfO₂'s on silicon 0.9 to 2.3 eV too high. Nine of the alloy channels weren't compared, SiGe among them. The channel's gap, which the barrier for electrons subtracts, is unchecked, as are the density, the permittivity and the bonds.", "properties": {}}, "caveats": ["The potential feels no long-range field, and it sets where the ions near the interface end up, and so the interface's dipole. Melting eight pairs again in r²SCAN moved their mean barriers by up to 0.7 eV, and the standard errors leave that out.", "A stack has a gap if r²SCAN gives it over 0.3 eV at its one k-point. The others are averaged in, and the mean is unsound if they are the majority.", "By our own rule, a cell is partly crystallised if its cations' strongest Bragg peak is over half a perfect crystal's. Glassy ones have 0.15 to 0.4 of it, and some lie between.", "The hybrid's gaps of these glasses can miss those of real films by about 2 eV either way. Silica's is 9.9 eV against a measured 8.9 (Afanas'ev and Stesmans, 2000)."], "this_stack": {"electron_barrier_ev": 1.771, "hole_barrier_ev": 4.174, "r2scan_gap_at_one_k_point_ev": 1.071}, "mean_of_all_stacks": {"electron_barrier_ev": 2.409, "hole_barrier_ev": 3.536, "percent_with_a_gap": 90.0}, "partly_crystallised": false, "strongest_bragg_peak_of_the_cations": 0.137, "mean_atom_of_the_channel_faces": {"bonds_to_insulator_anions": 2.062, "bonds_to_insulator_cations": 0.0, "bonds_along_the_face": 0.0, "share_with_under_four_bonds": 0.0}, "largest_force_left_ev_angstrom": 0.181, "quench_ps": 13.8, "structure_from_learned_potential": {"lattice_angstrom": [[10.99, 0.0, 0.0], [0.0, 10.99, 0.0], [0.0, 0.0, 31.938]], "sites_fractional": [["Si", 0.9661, 0.9745, 0.4291], ["Si", 0.2758, 0.2619, 0.4312], ["Si", 0.9795, 0.4799, 0.4348], ["Si", 0.2696, 0.7713, 0.4354], ["Si", 0.4924, 0.9637, 0.4384], ["Si", 0.7717, 0.274, 0.4322], ["Si", 0.4828, 0.4732, 0.4343], ["Si", 0.7772, 0.7698, 0.4299], ["Ge", 0.1249, 0.3711, 0.3913], ["Si", 0.39, 0.1187, 0.3926], ["Ge", 0.1228, 0.8712, 0.3895], ["Si", 0.3776, 0.6246, 0.3925], ["Ge", 0.6233, 0.3713, 0.3886], ["Si", 0.8736, 0.1289, 0.3887], ["Ge", 0.6265, 0.8699, 0.3882], ["Si", 0.8803, 0.6226, 0.3893], ["Si", 0.0011, 0.2486, 0.3452], ["Ge", 0.2529, 0.0027, 0.3466], ["Si", 0.001, 0.7467, 0.3448], ["Ge", 0.2499, 0.5026, 0.3466], ["Si", 0.5005, 0.2453, 0.3452], ["Ge", 0.7483, 0.0031, 0.3447], ["Si", 0.4988, 0.7457, 0.3456], ["Ge", 0.7494, 0.5021, 0.345], ["Si", 0.1236, 0.1264, 0.3011], ["Si", 0.3764, 0.3736, 0.3011], ["Si", 0.1236, 0.6264, 0.3011], ["Si", 0.3764, 0.8736, 0.3011], ["Si", 0.6236, 0.1264, 0.3011], ["Si", 0.8764, 0.3736, 0.3011], ["Si", 0.6236, 0.6264, 0.3011], ["Si", 0.8764, 0.8736, 0.3011], ["Si", 0.9986, 0.0014, 0.259], ["Si", 0.2514, 0.2486, 0.259], ["Si", 0.9986, 0.5014, 0.259], ["Si", 0.2514, 0.7486, 0.259], ["Si", 0.4986, 0.0014, 0.259], ["Si", 0.7514, 0.2486, 0.259], ["Si", 0.4986, 0.5014, 0.259], ["Si", 0.7514, 0.7486, 0.259], ["Ge", 0.1236, 0.3736, 0.216], ["Si", 0.3764, 0.1264, 0.216], ["Ge", 0.1236, 0.8736, 0.216], ["Si", 0.3764, 0.6264, 0.216], ["Ge", 0.6236, 0.3736, 0.216], ["Si", 0.8764, 0.1264, 0.216], ["Ge", 0.6236, 0.8736, 0.216], ["Si", 0.8764, 0.6264, 0.216], ["Si", 0.9986, 0.2486, 0.1721], ["Ge", 0.2514, 0.0014, 0.1721], ["Si", 0.9986, 0.7486, 0.1721], ["Ge", 0.2514, 0.5014, 0.1721], ["Si", 0.4986, 0.2486, 0.1721], ["Ge", 0.7514, 0.0014, 0.1721], ["Si", 0.4986, 0.7486, 0.1721], ["Ge", 0.7514, 0.5014, 0.1721], ["Si", 0.1236, 0.1264, 0.129], ["Si", 0.3764, 0.3736, 0.129], ["Si", 0.1236, 0.6264, 0.129], ["Si", 0.3764, 0.8736, 0.129], ["Si", 0.6236, 0.1264, 0.129], ["Si", 0.8764, 0.3736, 0.129], ["Si", 0.6236, 0.6264, 0.129], ["Si", 0.8764, 0.8736, 0.129], ["Si", 0.997, 0.0009, 0.0851], ["Si", 0.2526, 0.253, 0.087], ["Si", 0.0032, 0.4944, 0.0869], ["Si", 0.2474, 0.7533, 0.0886], ["Si", 0.5062, 0.9974, 0.0857], ["Si", 0.7474, 0.2535, 0.0849], ["Si", 0.5001, 0.4991, 0.0878], ["Si", 0.7554, 0.7423, 0.0849], ["Ge", 0.126, 0.3691, 0.0415], ["Si", 0.3917, 0.1416, 0.0467], ["Ge", 0.122, 0.8673, 0.0423], ["Si", 0.3695, 0.6255, 0.0493], ["Ge", 0.5905, 0.3521, 0.0426], ["Si", 0.8761, 0.1293, 0.0414], ["Ge", 0.6256, 0.8621, 0.0404], ["Si", 0.8795, 0.6096, 0.0428], ["Si", 0.0327, 0.2167, 0.999], ["Ge", 0.2561, 0.0197, 0.0049], ["Si", 0.0183, 0.7205, 1.0], ["Ge", 0.2381, 0.5219, 0.0003], ["Si", 0.4659, 0.1628, 0.9779], ["Ge", 0.7395, 0.0108, 0.9961], ["Si", 0.4731, 0.7472, 0.0029], ["Ge", 0.7379, 0.4724, 0.0018], ["B", 0.5351, 0.0196, 0.7662], ["B", 0.5937, 0.9492, 0.8681], ["O", 0.8609, 0.542, 0.6688], ["B", 0.294, 0.495, 0.6032], ["Y", 0.856, 0.8454, 0.9097], ["Y", 0.5733, 0.3585, 0.7869], ["O", 0.4422, 0.2858, 0.6413], ["O", 0.5366, 0.6501, 0.9685], ["O", 0.8507, 0.6392, 0.8942], ["O", 0.0868, 0.6647, 0.8629], ["O", 0.2352, 0.0986, 0.7647], ["O", 0.5653, 0.983, 0.4816], ["O", 0.7744, 0.0435, 0.546], ["O", 0.7562, 0.2528, 0.7585], ["O", 0.1456, 0.8362, 0.5734], ["O", 0.4999, 0.274, 0.9454], ["B", 0.6569, 0.0246, 0.6048], ["B", 0.7913, 0.0281, 0.8386], ["O", 0.5404, 0.5529, 0.8041], ["Y", 0.64, 0.1978, 0.6893], ["O", 0.1739, 0.35, 0.7345], ["O", 0.6367, 0.0735, 0.7483], ["O", 0.9488, 0.0255, 0.5915], ["O", 0.9201, 0.4677, 0.9296], ["O", 0.3629, 0.0648, 0.9574], ["O", 0.3857, 0.8343, 0.9762], ["B", 0.8722, 0.9785, 0.5615], ["B", 0.1298, 0.7397, 0.7787], ["O", 0.7316, 0.3651, 0.6581], ["O", 0.8192, 0.28, 0.8806], ["B", 0.415, 0.1575, 0.6511], ["B", 0.052, 0.3156, 0.8286], ["O", 0.5099, 0.9019, 0.7729], ["O", 0.2107, 0.1911, 0.4716], ["O", 0.5256, 0.7635, 0.5456], ["O", 0.0893, 0.2254, 0.5943], ["O", 0.1352, 0.1184, 0.9868], ["O", 0.3858, 0.4841, 0.5236], ["O", 0.1011, 0.8673, 0.889], ["O", 0.4681, 0.0928, 0.6793], ["B", 0.2671, 0.6024, 0.7531], ["Y", 0.9057, 0.4682, 0.5395], ["O", 0.2257, 0.58, 0.5817], ["O", 0.1728, 0.0422, 0.5259], ["B", 0.1455, 0.3258, 0.5784], ["N", 0.723, 0.5614, 0.9505], ["N", 0.876, 0.8688, 0.4536], ["Y", 0.4005, 0.8972, 0.9124], ["Y", 0.9029, 0.2043, 0.6212], ["O", 0.8355, 0.3051, 0.5678], ["O", 0.7198, 0.9405, 0.8581], ["O", 0.4455, 0.1024, 0.7822], ["O", 0.7937, 0.0205, 0.9429], ["Y", 0.0667, 0.8559, 0.5133], ["B", 0.1564, 0.7526, 0.881], ["O", 0.0902, 0.423, 0.8357], ["N", 0.7867, 0.4048, 0.8147], ["Y", 0.2115, 0.5401, 0.5143], ["O", 0.2307, 0.6008, 0.7137], ["O", 0.8116, 0.0948, 0.6775], ["O", 0.9219, 0.5712, 0.5962], ["B", 0.8424, 0.4156, 0.6661], ["O", 0.1231, 0.6284, 0.9826], ["O", 0.936, 0.379, 0.757], ["N", 0.8663, 0.0482, 0.7513], ["O", 0.9953, 0.2793, 0.954], ["N", 0.7218, 0.7487, 0.7434], ["O", 0.3165, 0.1477, 0.6225], ["N", 0.2571, 0.7016, 0.784], ["O", 0.5803, 0.605, 0.875], ["O", 0.7382, 0.1058, 0.8127], ["Y", 0.3073, 0.9148, 0.793], ["O", 0.1009, 0.3919, 0.5461], ["Y", 0.9015, 0.8325, 0.7612], ["B", 0.9017, 0.359, 0.9495], ["B", 0.8688, 0.0274, 0.7068], ["O", 0.3491, 0.2873, 0.7749], ["O", 0.392, 0.8095, 0.6079], ["B", 0.1592, 0.9708, 0.8741], ["O", 0.0264, 0.529, 0.4801], ["O", 0.6572, 0.1392, 0.6137], ["O", 0.7143, 0.2226, 0.474], ["B", 0.5158, 0.5437, 0.8467], ["Y", 0.6335, 0.7403, 0.809], ["O", 0.372, 0.8755, 0.4471], ["B", 0.8326, 0.3467, 0.7777], ["Y", 0.1537, 0.0276, 0.5958], ["O", 0.3754, 0.5334, 0.632], ["O", 0.2774, 0.7323, 0.8861], ["O", 0.5663, 0.3825, 0.5436], ["O", 0.1043, 0.8608, 0.7838], ["Y", 0.2512, 0.5645, 0.8415], ["O", 0.6043, 0.1042, 0.9811], ["O", 0.0508, 0.0342, 0.4688], ["O", 0.6785, 0.7842, 0.9353], ["O", 0.6442, 0.9136, 0.5976], ["Y", 0.6806, 0.2265, 0.5388], ["B", 0.6593, 0.7009, 0.7127], ["B", 0.758, 0.1166, 0.7681], ["O", 0.5493, 0.3608, 0.7195], ["O", 0.3699, 0.3731, 0.4469], ["B", 0.4619, 0.7881, 0.5774], ["B", 0.8322, 0.557, 0.9247], ["B", 0.0068, 0.1059, 0.8475], ["O", 0.3197, 0.4877, 0.9548], ["O", 0.0673, 0.1003, 0.6806], ["B", 0.3375, 0.1616, 0.7716], ["N", 0.0164, 0.2048, 0.8184], ["O", 0.9479, 0.7916, 0.9641], ["B", 0.6682, 0.59, 0.4862], ["B", 0.1484, 0.095, 0.4886], ["O", 0.9112, 0.0215, 0.8501], ["O", 0.754, 0.5606, 0.5134], ["O", 0.5208, 0.8565, 0.8556], ["O", 0.9472, 0.3483, 0.6717], ["Y", 0.0467, 0.5102, 0.7119], ["Y", 0.2094, 0.7323, 0.6266], ["Y", 0.6852, 0.8691, 0.5206], ["O", 0.1394, 0.9079, 0.6567], ["O", 0.6203, 0.3151, 0.8576], ["N", 0.2613, 0.3642, 0.5991], ["O", 0.0338, 0.6581, 0.7691], ["B", 0.6519, 0.6744, 0.9495], ["O", 0.6836, 0.7094, 0.4671], ["O", 0.8305, 0.7487, 0.8196], ["O", 0.553, 0.037, 0.8935], ["N", 0.5593, 0.5164, 0.479], ["O", 0.204, 0.7279, 0.4795], ["O", 0.2752, 0.9653, 0.8591], ["O", 0.299, 0.4896, 0.7736], ["B", 0.9455, 0.5858, 0.6362], ["O", 0.1009, 0.0802, 0.8739], ["B", 0.0569, 0.9762, 0.677], ["B", 0.5041, 0.457, 0.518], ["B", 0.2704, 0.3743, 0.7584], ["Y", 0.0421, 0.1917, 0.7417], ["Y", 0.9195, 0.5787, 0.8336], ["Y", 0.6784, 0.1875, 0.918], ["Y", 0.5391, 0.4722, 0.663], ["B", 0.745, 0.3313, 0.8516], ["O", 0.7939, 0.3351, 0.9706], ["O", 0.9484, 0.9272, 0.6951], ["O", 0.4163, 0.4735, 0.8607], ["O", 0.8871, 0.8646, 0.5446], ["O", 0.5935, 0.6481, 0.6854], ["O", 0.8748, 0.3771, 0.4467], ["B", 0.3337, 0.2768, 0.6172], ["O", 0.0497, 0.6278, 0.6549], ["Y", 0.4908, 0.4722, 0.9275]]}, "structure_after_r2scan": {"lattice_angstrom": [[10.99, 0.0, 0.0], [0.0, 10.99, 0.0], [0.0, 0.0, 31.938]], "sites_fractional": [["Si", 0.962, 0.9736, 0.4283], ["Si", 0.2731, 0.262, 0.4295], ["Si", 0.9763, 0.48, 0.4327], ["Si", 0.2713, 0.7711, 0.4337], ["Si", 0.4915, 0.9657, 0.4355], ["Si", 0.7715, 0.2721, 0.4306], ["Si", 0.4779, 0.4735, 0.4323], ["Si", 0.7732, 0.7651, 0.4241], ["Ge", 0.123, 0.3706, 0.3903], ["Si", 0.3892, 0.1198, 0.392], ["Ge", 0.1205, 0.8707, 0.3898], ["Si", 0.3762, 0.6252, 0.3915], ["Ge", 0.6205, 0.37, 0.3885], ["Si", 0.874, 0.1291, 0.3879], ["Ge", 0.6229, 0.8701, 0.3854], ["Si", 0.8821, 0.6206, 0.3868], ["Si", 0.0002, 0.2476, 0.3443], ["Ge", 0.252, 0.0026, 0.3464], ["Si", 0.0018, 0.7469, 0.3438], ["Ge", 0.2496, 0.5024, 0.3458], ["Si", 0.4998, 0.2449, 0.3443], ["Ge", 0.749, 0.0037, 0.3436], ["Si", 0.4966, 0.7444, 0.344], ["Ge", 0.748, 0.5002, 0.3442], ["Si", 0.1236, 0.1264, 0.3011], ["Si", 0.3764, 0.3736, 0.3011], ["Si", 0.1236, 0.6264, 0.3011], ["Si", 0.3764, 0.8736, 0.3011], ["Si", 0.6236, 0.1264, 0.3011], ["Si", 0.8764, 0.3736, 0.3011], ["Si", 0.6236, 0.6264, 0.3011], ["Si", 0.8764, 0.8736, 0.3011], ["Si", 0.9986, 0.0014, 0.259], ["Si", 0.2514, 0.2486, 0.259], ["Si", 0.9986, 0.5014, 0.259], ["Si", 0.2514, 0.7486, 0.259], ["Si", 0.4986, 0.0014, 0.259], ["Si", 0.7514, 0.2486, 0.259], ["Si", 0.4986, 0.5014, 0.259], ["Si", 0.7514, 0.7486, 0.259], ["Ge", 0.1236, 0.3736, 0.216], ["Si", 0.3764, 0.1264, 0.216], ["Ge", 0.1236, 0.8736, 0.216], ["Si", 0.3764, 0.6264, 0.216], ["Ge", 0.6236, 0.3736, 0.216], ["Si", 0.8764, 0.1264, 0.216], ["Ge", 0.6236, 0.8736, 0.216], ["Si", 0.8764, 0.6264, 0.216], ["Si", 0.9986, 0.2486, 0.1721], ["Ge", 0.2514, 0.0014, 0.1721], ["Si", 0.9986, 0.7486, 0.1721], ["Ge", 0.2514, 0.5014, 0.1721], ["Si", 0.4986, 0.2486, 0.1721], ["Ge", 0.7514, 0.0014, 0.1721], ["Si", 0.4986, 0.7486, 0.1721], ["Ge", 0.7514, 0.5014, 0.1721], ["Si", 0.1236, 0.1264, 0.129], ["Si", 0.3764, 0.3736, 0.129], ["Si", 0.1236, 0.6264, 0.129], ["Si", 0.3764, 0.8736, 0.129], ["Si", 0.6236, 0.1264, 0.129], ["Si", 0.8764, 0.3736, 0.129], ["Si", 0.6236, 0.6264, 0.129], ["Si", 0.8764, 0.8736, 0.129], ["Si", 0.9954, 0.0021, 0.0849], ["Si", 0.2501, 0.2566, 0.0872], ["Si", 0.0013, 0.4962, 0.0868], ["Si", 0.2446, 0.7551, 0.0882], ["Si", 0.5043, 0.9994, 0.0855], ["Si", 0.7453, 0.2566, 0.0849], ["Si", 0.4988, 0.5006, 0.0877], ["Si", 0.7524, 0.7436, 0.0845], ["Ge", 0.1237, 0.3719, 0.0407], ["Si", 0.3882, 0.1448, 0.0471], ["Ge", 0.1161, 0.8665, 0.0412], ["Si", 0.3653, 0.625, 0.0491], ["Ge", 0.5864, 0.3537, 0.0415], ["Si", 0.8722, 0.1316, 0.0413], ["Ge", 0.6196, 0.8621, 0.0393], ["Si", 0.8763, 0.6099, 0.0423], ["Si", 0.0265, 0.2208, 0.9988], ["Ge", 0.2448, 0.0268, 0.0078], ["Si", 0.0121, 0.7193, 0.9995], ["Ge", 0.2333, 0.5261, 0.9991], ["Si", 0.4587, 0.1645, 0.9787], ["Ge", 0.7325, 0.0141, 0.997], ["Si", 0.4649, 0.7476, 0.0024], ["Ge", 0.7334, 0.4748, 0.0013], ["B", 0.5329, 0.0322, 0.7626], ["B", 0.5745, 0.9535, 0.8644], ["O", 0.8562, 0.5523, 0.6663], ["B", 0.2834, 0.4982, 0.6002], ["Y", 0.8463, 0.8499, 0.9108], ["Y", 0.5672, 0.3544, 0.7872], ["O", 0.4299, 0.2984, 0.6418], ["O", 0.5297, 0.6497, 0.9683], ["O", 0.8389, 0.6437, 0.8921], ["O", 0.0773, 0.6634, 0.862], ["O", 0.2563, 0.0899, 0.7734], ["O", 0.569, 0.9859, 0.478], ["O", 0.7635, 0.0273, 0.5498], ["O", 0.7458, 0.2491, 0.7567], ["O", 0.1525, 0.8398, 0.5721], ["O", 0.4914, 0.2742, 0.9451], ["B", 0.6477, 0.0275, 0.617], ["B", 0.7755, 0.0215, 0.8366], ["O", 0.5402, 0.5526, 0.8034], ["Y", 0.6418, 0.2072, 0.6899], ["O", 0.1742, 0.3434, 0.7355], ["O", 0.6429, 0.0596, 0.7433], ["O", 0.9471, 0.023, 0.5912], ["O", 0.9083, 0.468, 0.9249], ["O", 0.3566, 0.0679, 0.9578], ["O", 0.3755, 0.8297, 0.9745], ["B", 0.8709, 0.9716, 0.5621], ["B", 0.1197, 0.74, 0.7777], ["O", 0.7173, 0.3807, 0.657], ["O", 0.8175, 0.2683, 0.8789], ["B", 0.4097, 0.1701, 0.6519], ["B", 0.0415, 0.3105, 0.8327], ["O", 0.482, 0.9246, 0.77], ["O", 0.2049, 0.1918, 0.4696], ["O", 0.5555, 0.7963, 0.5493], ["O", 0.0821, 0.2254, 0.5937], ["O", 0.1263, 0.1198, 0.9854], ["O", 0.3875, 0.4884, 0.5235], ["O", 0.0834, 0.8647, 0.8899], ["O", 0.4658, 0.1082, 0.68], ["B", 0.2578, 0.6001, 0.7539], ["Y", 0.8941, 0.466, 0.5363], ["O", 0.2177, 0.5813, 0.5773], ["O", 0.1714, 0.0462, 0.525], ["B", 0.1365, 0.3262, 0.5769], ["N", 0.7166, 0.5657, 0.9496], ["N", 0.8625, 0.8707, 0.4503], ["Y", 0.3888, 0.9081, 0.9143], ["Y", 0.8903, 0.2062, 0.6165], ["O", 0.8234, 0.2994, 0.5626], ["O", 0.6988, 0.9315, 0.8535], ["O", 0.4739, 0.1403, 0.7777], ["O", 0.7845, 0.022, 0.9429], ["Y", 0.0784, 0.8555, 0.5116], ["B", 0.1435, 0.7557, 0.879], ["O", 0.0782, 0.4204, 0.8364], ["N", 0.7904, 0.3952, 0.8132], ["Y", 0.2097, 0.5311, 0.5106], ["O", 0.2243, 0.5952, 0.7142], ["O", 0.8189, 0.1056, 0.6769], ["O", 0.9182, 0.5674, 0.5936], ["B", 0.8318, 0.427, 0.6618], ["O", 0.1177, 0.6302, 0.9803], ["O", 0.9354, 0.3616, 0.7538], ["N", 0.8674, 0.0493, 0.7503], ["O", 0.9899, 0.2873, 0.9541], ["N", 0.7031, 0.7622, 0.7441], ["O", 0.3133, 0.1534, 0.6222], ["N", 0.2445, 0.698, 0.7842], ["O", 0.5728, 0.6211, 0.8725], ["O", 0.7285, 0.1007, 0.8101], ["Y", 0.3028, 0.9016, 0.8024], ["O", 0.0918, 0.3893, 0.544], ["Y", 0.8917, 0.8289, 0.7577], ["B", 0.8934, 0.3616, 0.9472], ["B", 0.8737, 0.0335, 0.7055], ["O", 0.3391, 0.2921, 0.7825], ["O", 0.3971, 0.8142, 0.6059], ["B", 0.1372, 0.9768, 0.8806], ["O", 0.0213, 0.5302, 0.4783], ["O", 0.6554, 0.146, 0.6157], ["O", 0.7207, 0.2148, 0.4728], ["B", 0.5124, 0.5497, 0.8459], ["Y", 0.6284, 0.744, 0.8109], ["O", 0.3721, 0.8767, 0.4456], ["B", 0.8309, 0.3379, 0.7754], ["Y", 0.1516, 0.0283, 0.595], ["O", 0.3598, 0.5408, 0.6304], ["O", 0.267, 0.7433, 0.88], ["O", 0.5594, 0.3662, 0.5385], ["O", 0.0955, 0.8609, 0.7835], ["Y", 0.2426, 0.5606, 0.8433], ["O", 0.5965, 0.104, 0.9803], ["O", 0.0454, 0.0331, 0.4687], ["O", 0.6666, 0.7875, 0.9344], ["O", 0.6356, 0.9166, 0.6203], ["Y", 0.6694, 0.2089, 0.5356], ["B", 0.6369, 0.7145, 0.7142], ["B", 0.7543, 0.1115, 0.7655], ["O", 0.5427, 0.3685, 0.7199], ["O", 0.3633, 0.3757, 0.4463], ["B", 0.483, 0.8088, 0.5797], ["B", 0.822, 0.5602, 0.9226], ["B", 0.9859, 0.1048, 0.8536], ["O", 0.3107, 0.4915, 0.9519], ["O", 0.0818, 0.0902, 0.6893], ["B", 0.3501, 0.1664, 0.7769], ["N", 0.0114, 0.197, 0.8233], ["O", 0.9391, 0.7886, 0.9634], ["B", 0.6629, 0.5897, 0.4838], ["B", 0.1436, 0.0967, 0.4874], ["O", 0.8918, 0.0166, 0.8516], ["O", 0.7455, 0.5756, 0.514], ["O", 0.4916, 0.8699, 0.8505], ["O", 0.9353, 0.3572, 0.6633], ["Y", 0.0442, 0.5012, 0.7086], ["Y", 0.2153, 0.7305, 0.624], ["Y", 0.7059, 0.8674, 0.5089], ["O", 0.138, 0.9053, 0.6551], ["O", 0.6202, 0.3225, 0.8583], ["N", 0.2524, 0.3671, 0.5969], ["O", 0.0242, 0.6588, 0.766], ["B", 0.6435, 0.6769, 0.949], ["O", 0.6777, 0.7007, 0.4597], ["O", 0.8246, 0.7462, 0.8165], ["O", 0.5451, 0.0408, 0.8914], ["N", 0.5586, 0.5114, 0.4771], ["O", 0.2084, 0.7235, 0.478], ["O", 0.2528, 0.9823, 0.866], ["O", 0.2896, 0.4898, 0.7752], ["B", 0.9445, 0.5859, 0.6333], ["O", 0.0671, 0.0789, 0.8847], ["B", 0.061, 0.9711, 0.6788], ["B", 0.5022, 0.4515, 0.5157], ["B", 0.2641, 0.3729, 0.7616], ["Y", 0.057, 0.1762, 0.7492], ["Y", 0.9124, 0.5782, 0.8333], ["Y", 0.6728, 0.1902, 0.9192], ["Y", 0.525, 0.4817, 0.6646], ["B", 0.7453, 0.3269, 0.8507], ["O", 0.7837, 0.3374, 0.967], ["O", 0.9457, 0.9275, 0.6929], ["O", 0.4147, 0.48, 0.8609], ["O", 0.897, 0.8656, 0.5411], ["O", 0.5697, 0.6587, 0.6879], ["O", 0.8699, 0.3798, 0.4455], ["B", 0.3248, 0.2826, 0.6168], ["O", 0.0527, 0.6202, 0.6513], ["Y", 0.4847, 0.472, 0.9284]]}, "definitions": "The barrier for holes is the channel's valence edge less the insulator's, and that for electrons is the insulator's conduction edge less the channel's. By our own rule, the glass's valence edge passes over one filled level for every 20 anions, which in oxides usually puts it 0.2 to 0.7 eV under the highest, and with nitrogen can put it further. Its conduction edge passes over up to as many empty levels that are spread over fewer than ten atoms.", "run_times": ["r²SCAN and HSE06 on the channel's crystal in our DFT code (8 atoms): 120 s on 16 vCPUs (Intel Xeon).", "melt, quench and vibrations of the glass with PET-MAD, 6 runs (114 atoms): 2,441 to 2,933 s each on 4 vCPUs (AMD EPYC).", "r²SCAN relaxation of the glass in our DFT code, 6 runs (114 atoms): 241 to 974 s each on 16 vCPUs (AMD EPYC, Intel Xeon).", "levels of the glass in our DFT code, once with HSE06 and twice with dielectric-dependent PBE0, 6 runs (114 atoms): 187 to 387 s each on 16 vCPUs (AMD EPYC, Intel Xeon).", "melt and quench of the insulator on the channel with PET-MAD, 10 runs (237 atoms): 617 to 4,186 s each on 16 vCPUs (AMD EPYC, Intel Xeon).", "r²SCAN relaxation of the stack in our DFT code, 10 runs (237 atoms): 182 to 443 s each on 16 vCPUs (AMD EPYC, Intel Xeon)."]}